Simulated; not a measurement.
{"formula": "BiCdS2Br", "space_group": "C2/m", "property": "point defect", "of": {"defect": "S vacancy", "site": ["S", "4i", 0.3563, 0, 0.9464]}, "method": {"name": "r²SCAN supercell at one k-point, searched from several starting structures in PBEsol, corrected for its size, and set against HSE06's band edges", "program": "VASP 6.6.1, with our DFT code for the band edges and the permittivity, and pydefect 0.10.1 for the correction", "known_error": "Seven anion vacancies' levels were 0.6 eV from measured ones on average; formation energies were 0.5 eV off for Schottky and Frenkel pairs, nearly all in halides, and a like calculation of neutral oxygen vacancies was 0.8 eV off."}, "notes": ["In such a compound of Bi, HSE06's gap may be too wide as well as too narrow, and the levels' depths err with it. The edges' error also passes into the formation energies of charged states, and of those with a shallow or localised carrier.", "The remaining notes are on the crystal's structure and ground state.", "Without spin–orbit coupling, the gap in r²SCAN of a compound of Pb, Bi or Po can be far wider than the real one, as it is in PbTe and Bi₂Te₃.", "With spin–orbit coupling a gap in r²SCAN is usually too narrow, so it needn't be nearer the real one than the gap without."], "caution": "Some of these results are doubtful; see the notes after them.", "values": {"host_band_gap_eV": 2.58, "stable_charges": [2, 0], "further_charges_may_be_stable": true, "transition_levels": [{"charges": "+2/0", "above_valence_band_eV": 1.64, "below_conduction_band_eV": 0.95}], "formation_energy_with_fermi_level_at_valence_band_top_eV": {"+2": -1.78, "+1": -0.06, "0": 1.48}, "formation_energy_with_fermi_level_in_mid_gap_eV": 0.8, "growth_for_these_energies": {"favours_the_defect": "most", "chemical_potentials_from_elements_at_0_K_eV": {"S": -0.78}, "in_equilibrium_with": ["elemental Bi", "solid CdS from the Materials Project", "solid CdBr₂ from the Materials Project"]}, "opposite_growth": {"chemical_potentials_from_elements_at_0_K_eV": {"S": -0.39}, "in_equilibrium_with": ["Br₂ gas at 1000 K and 1 bar", "solid CdS from the Materials Project", "solid Bi₂S₃ from the Materials Project"], "adds_to_formation_energy_eV": 0.38}, "capture_of_a_carrier": {"charge_before": 0, "captures": "hole", "zero_phonon_line_eV": 1.54, "relaxation_energy_eV": 0.72, "mean_phonon_energy_meV": 15, "huang_rhys_factor": 49.3, "classical_barrier_to_nonradiative_capture_eV": 0.24, "emission_peak_if_radiative_eV": 0.83, "emission_width_at_300_K_eV": 0.46}}, "structure": {"cell": {"a": 13.073, "b": 4.03, "c": 9.656, "beta": 91.58}, "sites": [["Bi", "4i", 0.283, 0, 0.1941], ["Cd", "2a", 0, 0, 0], ["Cd", "2c", 0, 0, 0.5], ["S", "4i", 0.0812, 0, 0.7564], ["S", "4i", 0.3563, 0, 0.9464], ["Br", "4i", 0.3625, 0, 0.57]], "relaxed_in": "r²SCAN", "starting_structure": "a measured one from the Crystallography Open Database"}, "ground_state": {"method": "r²SCAN", "program": "our DFT code", "energy_above_hull_meV_per_atom": 0, "magnetic_order": "none"}, "notes_on_the_results": {"notes": ["Charges from +2 to 0 were calculated, in a supercell of 50 atoms whose images lie 9.7 Å apart. There, at one mean-value k-point, away from Γ, VASP relaxed eight defect structures with PBEsol, and then, with r²SCAN, the best at each charge that the defect held. A relaxation stops, often at its first step in the second functional, once it is predicted to gain under 4 meV more in the first or 8 meV in the second, and that gain is counted. One that runs out of steps may have up to 50 meV left. The size correction (after Kumagai and Oba) uses a static permittivity of 15 to 53 by axis. Of two sites it is on the one that is lowest at a charge of +2, by 0.06 eV in PBEsol. Its other charges were started only there, and on another site its levels may differ.", "Aligned by the mean electrostatic potential, HSE06's valence-band top lies 0.36 eV below r²SCAN's, and its conduction-band bottom 0.09 eV above r²SCAN's, whose gap is 2.13 eV with the supercell's settings. These values leave out spin–orbit coupling, which narrows the ground state's gap by 0.43 eV. Unless it is said below, a deep level stays put while those edges move, so its depth changes by that edge's shift.", "The level (+2/0) takes more than one electron at once, but there the charge +1 lies 0.09 eV higher, so near that a negative U isn't shown.", "At a charge of +2, its 3 nearest Bi (at first 2.60 to 3.01 Å away) move by 0.1 to 0.7 Å outwards, and its 2 nearest Cd (at first 2.79 Å away) move about 0.25 Å outwards. At a charge of 0, its 3 nearest Bi (at first 2.60 to 3.01 Å away) move by up to 0.5 Å inwards, and its 2 nearest Cd (at first 2.79 Å away) move about 0.25 Å outwards.", "At a charge of 0 the defect can capture a hole from the valence-band top, which frees 1.54 eV. The atoms then move, by 10.0 amu^½ Å in mass-weighted distance, and give 0.72 eV to phonons, so the emission peaks at 0.83 eV. Of that relaxation, 0.17 eV is the correction for the cell's size, mostly for the ions' polarisation beyond it. The motion and its forces are only those within the cell. By the forces that set off that motion, the phonons' mean energy is 15 meV, and so the Huang–Rhys factor is 49. That makes the band 0.24 eV wide at half its height in the cold, and 0.46 eV at 300 K. The two states' parabolas cross 0.24 eV up, which is the classical barrier to capture without light. Any error in HSE06's gap passes into these energies. This capture is at the level (+1/0), 1.54 eV above the valence-band top and 1.04 eV below the conduction-band bottom. That isn't among the levels above, since the state at a charge of +1 misses being stable by 0.09 eV where it comes nearest. In that state, with one unpaired electron and 78% of the atoms' spin on one Bi, its 3 nearest Bi (at first 2.60 to 3.01 Å away) move by up to 0.2 Å outwards and 0.1 Å inwards, and its 2 nearest Cd (at first 2.79 Å away) move about 0.3 Å outwards. Stiff modes rule the phonons' mean energy, so the Huang–Rhys factor is a lower bound. In our tests in GaN, this method's emission peaks were 0.15 to 0.9 eV too low.", "No run was made at a negative charge, since the search stops where PBEsol shows no level of the defect's own for more electrons, so such a state isn't ruled out.", "A separate search, for the crystal's doping limits, found this defect lower, with a formation energy at the valence-band top of 3.69 eV at a charge of −1 and 5.66 eV at −2, though perhaps on another site. So a stable charge or a level may be missing or wrong here.", "Br₂ is taken as no richer than at 1000 K and 1 bar, and all else is at 0 K. With the Fermi level less than 0.89 eV above the valence-band top its energy is below zero, so it would form until it had pushed the Fermi level back."]}, "run_times": {"this_property": ["Our DFT code, r²SCAN single point, 2 runs (10 atoms): 8 s (40 k-points) and 15 s (162 k-points) on 4 vCPUs (AMD EPYC).", "Our DFT code, HSE06 single point with band energies (10 atoms, 48 k-points, bands at 1 k-point): 42 s on 16 vCPUs (AMD EPYC).", "Our DFT code, r²SCAN single point with band energies (10 atoms, 96 k-points, bands at 4 k-points): 19 s on 4 vCPUs (Intel Xeon).", "Our DFT code, r²SCAN DFPT Γ-point phonons, permittivity and Born charges with their ground state (10 atoms, 60 k-points, further k-points of its own for the field's response): 53 s on 16 vCPUs (AMD EPYC).", "pydefect, finite-size charge corrections, 9 runs: 1 to 4 s each on 4 vCPUs, summing to 23 s.", "Its runs, timed or not, include those on the perfect crystal, and any on an element, but not those behind its hull of competing phases."]}}